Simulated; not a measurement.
{"formula": "VWSe2S2", "space_group": "P-6m2", "property": "band gap", "method": {"name": "HSE06, without phonons or spin–orbit coupling, but for the values that name the coupling", "program": "dft", "known_error": "In our tests on 44 magnetic insulators of 3d metals, HSE06 missed the measured gap, mostly an edge of absorption, by 0.7 eV on average, and was usually too wide."}, "notes": ["The least direct gap is taken within one spin.", "HSE06 can open a false gap in a magnetic chalcogenide, pnictide or intermetallic compound of V, Cr, Fe, Co or Ni that is really a metal, or make a real gap far too wide: in one of our tests three times the measured one.", "That is with the moments along c, and is only an estimate, since a magnet's band edges may be other states in the two methods.", "The remaining notes are on the crystal's structure and ground state.", "r²SCAN+rVV10 can choose the wrong magnetic order, or give one to a crystal that really has none."], "caution": "The crystal's structure or ground state is in some doubt; see the notes after the results.", "structure": {"cell": {"a": 3.238, "c": 12.707}, "sites": [["V", "1a", 0, 0, 0], ["W", "1d", "1/3", "2/3", 0.5], ["Se", "2h", "1/3", "2/3", 0.1265], ["S", "2g", 0, 0, 0.3788]], "relaxed_in": "r²SCAN+rVV10", "starting_structure": "a calculated one, made by putting other elements into a structure from the Materials Project or the Crystallography Open Database and relaxing it with the learned potential PET-OMat"}, "values": {"band_gap_eV": 0.72, "gap_type": "between opposite spins", "valence_top_at": "A", "conduction_bottom_at": "M", "least_direct_gap_eV": 1.27, "least_direct_gap_at": "K", "band_gap_with_spin_orbit_eV": 0.71}, "ground_state": {"method": "r²SCAN+rVV10", "program": "dft", "energy_above_hull_meV_per_atom": 21, "band_gap_eV": 0.1, "band_gap_with_spin_orbit_eV": 0.09, "magnetic_order": "ferromagnetic", "kind_of_order_is_decided_in_this_method": false}, "notes_on_the_results": {"notes": ["The valence top is in the majority spin, and the conduction bottom in the other.", "The gap with spin–orbit coupling is HSE06's, less the 0.01 eV that the coupling takes from the gap in r²SCAN+rVV10 on this structure.", "The remaining notes are on the crystal's structure and ground state.", "The magnetic order is undecided, since the lowest states are too close to rank with confidence.", "The V ions lie on a symmetry axis and, by a rough count from the net moment, may have their d level partly filled, and no run started from a Jahn–Teller distortion that alternates from ion to ion. So r²SCAN+rVV10 could have missed a gap that needs such a distortion, or an order of the orbitals or charges.", "Calculated moments can open a gap as narrow as this crystal's in one that is really a metal, as r²SCAN's do in TaSe₂, though a real gap may also be wider."]}, "run_times": {"this_property": ["HSE06 single point with band energies (6 atoms, 98 k-points, bands at 5 k-points, spin-polarised): 21 s on 16 vCPUs (AMD EPYC).", "PBEsol+U single point, 4 runs (6 atoms, 50 k-points, spin-polarised): 6 to 10 s each on 4 vCPUs, summing to 32 s.", "PBEsol+U search for the lowest filling of the orbitals (6 atoms, 50 k-points, spin-polarised, light settings): 30 s on 4 vCPUs (Intel Xeon 6975P-C).", "HSE06 single point with band energies (6 atoms, 98 k-points, bands at 5 k-points, spin-polarised): 98 s on 16 vCPUs (AMD EPYC).", "Together these used 36 vCPU-minutes."]}}